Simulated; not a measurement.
{"formula": "CdV2O6", "space_group": "C2/m", "property": "point defect", "of": {"defect": "Cd on V's site"}, "method": {"name": "HSE06 supercell at one k-point, with the atoms held where r²SCAN left them after a search in PBEsol, and corrected for its size, with a higher spin's energy counted from its closed shell's by a second code", "program": "VASP 6.6.1, with our DFT code for the band gap and the permittivities, our DFT code for the energy of a higher spin against its closed shell, and pydefect 0.10.1 for the correction", "known_error": "This sort of defect wasn't checked systematically, but donors' levels deeper than 0.1 eV were 0.3 eV from measured ones on average, and anion vacancies' 0.5 eV. None of those checks against measurement had a state whose energy was counted from its closed shell's by a second code, as one is here."}, "notes": ["Charges from +3 to −3 were calculated, in a supercell of 72 atoms whose images lie 9.9 Å apart. There, at one mean-value k-point, away from Γ, VASP relaxed 30 defect structures with PBEsol, and then, with r²SCAN, the best at each charge that the defect held. A relaxation stops, often at its first step in the second functional, once it is predicted to gain under 4 meV more in the first or 8 meV in the second, and that gain is counted. One that runs out of steps may have up to 50 meV left. The size correction (after Kumagai and Oba) uses a static permittivity of 9 to 27 by axis.", "In such a compound of V, HSE06's gap may be too wide as well as too narrow, and the levels' depths err with it.", "The remaining notes are on the crystal's structure and ground state.", "In our tests on thirteen oxides of pentavalent V, the gap in r²SCAN was from 13% narrower than the measured one to 30% wider, and more often wider."], "caution": "Some of these results are doubtful; see the notes after them.", "values": {"host_band_gap_eV": 3.69, "stable_charges": [1, 0, -1, -3], "transition_levels": [{"charges": "+1/0", "above_valence_band_eV": 1.13, "below_conduction_band_eV": 2.56}, {"charges": "0/-1", "above_valence_band_eV": 2.14, "below_conduction_band_eV": 1.54}, {"charges": "-1/-3", "above_valence_band_eV": 2.41, "below_conduction_band_eV": 1.28}]}, "structure": {"cell": {"a": 9.403, "b": 3.538, "c": 6.979, "beta": 112.48}, "sites": [["Cd", "2a", 0, 0, 0], ["V", "4i", 0.1863, 0, 0.6398], ["O", "4i", 0.0298, 0, 0.6976], ["O", "4i", 0.3051, 0, 0.4361], ["O", "4i", 0.3338, 0, 0.8706]], "relaxed_in": "r²SCAN", "starting_structure": "a measured one from the Crystallography Open Database"}, "ground_state": {"method": "r²SCAN", "program": "our DFT code", "energy_above_hull_meV_per_atom": 0, "magnetic_order": "none"}, "notes_on_the_results": {"notes": ["VASP then ran HSE06 on five of the defect's structures and on the perfect cell, with the atoms held. Those are the states that were stable in r²SCAN or might become so, and the hybrid hasn't tested any other charge. The valence-band top is the perfect cell's highest level, moved by r²SCAN's step from its k-point to the true top, and the gap of 3.7 eV is HSE06's by our DFT code.", "As the Fermi level rises through the gap, the defect's charge goes from +1 to 0, then −1, then −3. (+1/0) lies 1.13 eV above the valence-band top and 2.56 eV below the conduction-band bottom. (0/−1) lies 2.14 eV above the valence-band top and 1.54 eV below the conduction-band bottom. (−1/−3) lies 2.41 eV above the valence-band top and 1.28 eV below the conduction-band bottom. It takes more than one electron at once (negative U), and there the charge −2 lies 0.27 eV higher.", "At a charge of −3, it has 4 O at 2.06 to 2.15 Å, where V had 4 O at 1.67 to 1.86 Å, and lies 0.4 Å off the site, and one O atom has moved 0.8 Å away from the defect's site. At a charge of −1, it has 5 O at 2.07 to 2.46 Å, where V had 5 O at 1.67 to 2.12 Å (of which 1 O is now 2.86 Å away), and lies 0.8 Å off the site, and one O atom has moved 1.4 Å off its site, and two O have formed a bond of 1.44 Å. At a charge of 0, with one unpaired electron and 91% of the atoms' spin on two O, it has 5 O at 2.10 to 2.40 Å, where V had 5 O at 1.67 to 2.12 Å (of which 1 O is now 2.95 Å away), and lies 0.8 Å off the site, and one O atom has moved 1.4 Å off its site, and two O have formed a bond of 1.35 Å. At a charge of +1, with two unpaired electrons and 79% of the atoms' spin on two O, it has 5 O at 2.07 to 2.35 Å, where V had 5 O at 1.67 to 2.12 Å (of which 1 O is now 2.98 Å away), and lies 0.8 Å off the site, and one O atom has moved 1.6 Å off its site, and two O have formed a bond of 1.27 Å.", "Where a closed shell's last filled and first empty orbitals lay close in energy and were at least partly localised, our DFT code relaxed it in r²SCAN both without spin and as a triplet. For the charge of +1, where they lay 0.04 eV apart, the triplet was then relaxed in VASP too, and there it lies 0.76 eV lower than the closed shell, and so takes its place. Our DFT code then ran HSE06 on both spins, each held at its own structure in r²SCAN. The higher spin's energy is VASP's for the closed shell plus our DFT code's difference, and its atoms' spins are our DFT code's, by Hirshfeld's partition. In HSE06 the triplet at +1 is 1.24 eV lower than the closed shell, and takes its place. No state with opposed spins and no net moment was sought.", "At a charge of +1, HSE06 leaves a force of 3.1 eV/Å, net of any in the perfect cell, on an atom, so that state might gain up to some tenths of an eV by relaxing.", "Each charge's spin was chosen at a k-point that splits degenerate levels, and in PBEsol unless another came close there or a triplet was run as above, so a higher one may be the true one. This Cd has no valence electron left to give once the defect's charge is −3, so at −1 the further holes are on the host's atoms. Only the nearest neighbours are listed, so longer bonds may be left out.", "Another form of this crystal is 1 meV per atom lower, so this one may be unstable to a distortion that this supercell can't hold."]}, "run_times": {"this_property": ["Our DFT code, r²SCAN single point (9 atoms, 100 k-points): 6 s on 4 vCPUs (Intel Xeon 6975P-C).", "Our DFT code, HSE06 single point with band energies (9 atoms, 100 k-points, bands at 6 k-points): 36 s on 16 vCPUs (AMD EPYC).", "Our DFT code, r²SCAN single point with band energies (9 atoms, 225 k-points, bands at 4 k-points): 15 s on 4 vCPUs (Intel Xeon Platinum 8259CL).", "Our DFT code, r²SCAN DFPT Γ-point phonons, permittivity and Born charges with their ground state (9 atoms, 144 k-points, further k-points of its own for the field's response): 14 s on 16 vCPUs (AMD EPYC).", "pydefect, finite-size charge corrections, 39 runs: 2 to 4 s each on 4 vCPUs, summing to 90 s.", "Our DFT code, r²SCAN relaxation of a supercell's atoms, to compare its spins, 2 runs (72 atoms, 1 k-point): 4.6 min (5 steps) and 12 min (spin-polarised, 8 steps) on 4 vCPUs (Intel Xeon).", "Our DFT code, HSE06 single point of a supercell, to compare its spins, 2 runs (72 atoms, 1 k-point): 6.1 min and 11 min (spin-polarised) on 4 vCPUs (Intel Xeon).", "Its runs, timed or not, include those on the perfect crystal, and the semilocal search for the defect's structures."]}}